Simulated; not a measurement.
{"formula": "MgNbVO6", "space_group": "P4_2nm", "property": "second-order optical susceptibility", "method": {"name": "r²SCAN perturbation theory to third order, for the electrons at low frequency with the ions held", "program": "The DFT code, with our own scripts for the figures over directions", "known_error": "In our tests on CdTe, ZnGeP₂, GaAs and ZnO, whose gaps in r²SCAN are under 1.5 eV, the largest entries were 1.2, 1.2, 1.35 and 3.2 times those measured with infrared light (ZnO's by Zu et al., arXiv:2304.14532), and a smaller entry was far rougher."}, "notes": ["The response has local fields but no excitons, and keeps r²SCAN's own gap, which is about 1.3 eV on its k-mesh, though a mesh can miss the band edges.", "d is half of χ⁽²⁾, in Voigt's notation with x, y and z along a, b and c. Symmetry, and Kleinman's at low frequency, gives the entries that aren't listed, and all change sign in the inverted crystal.", "A powder's d is Kurtz and Perry's root mean square over orientations, which ignores phase matching. The largest d is a size, without its sign.", "Miller's ratio is the powder's d over the cube of the mean linear susceptibility.", "The remaining notes are on the crystal's structure and ground state.", "The gap in r²SCAN is typically 20 to 30% too narrow, by our tests."], "caution": "Some of these results are doubtful; see the notes after them.", "structure": {"cell": {"a": 4.641, "c": 8.901}, "sites": [["Mg", "2a", 0, 0, 0], ["Nb", "2a", 0, 0, 0.3316], ["V", "2a", 0, 0, 0.6673], ["O", "4c", 0.1865, 0.1865, 0.5166], ["O", "4c", 0.198, 0.198, 0.824], ["O", "4c", 0.2104, 0.2104, 0.1809]], "relaxed_in": "r²SCAN", "starting_structure": "a calculated one from the Alexandria database"}, "values": {"powder_d_pm_per_V": 20.9, "largest_d_with_pump_and_harmonic_polarised_alike_pm_per_V": 25.3, "light_polarised_for_that_d": "at θ = 42° from z, at any φ", "d_pm_per_V": {"d33": 20.5, "d31": 16.9}, "refractive_indices_for_light_polarised": {"across c": 2.675, "along c": 2.686}, "miller_ratio_pm_per_V": 0.089}, "ground_state": {"method": "r²SCAN", "program": "dft", "energy_above_hull_meV_per_atom": 101, "magnetic_order": "none"}, "notes_on_the_results": {"notes": ["A vibration at Γ is imaginary, at 235i cm⁻¹, so in r²SCAN the crystal would distort, unless zero-point motion or heat holds it. The values are for the structure as it stands."]}, "run_times": {"this_property": ["r²SCAN DFPT Raman tensors and χ⁽²⁾ with their ground state (18 atoms, 75 k-points, further k-points of its own for the field's response): 1.8 min on 16 vCPUs (Intel Xeon)."]}}